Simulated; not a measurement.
{"title": "Cr dissolved in NbC", "series": ["Cr in conducting carbides, between the sites", "Cr in conducting carbides, on a metal's site", "Guests in NbC, between the sites", "Guests in NbC, on the Nb site"], "method": "Plane-wave PAW DFT in our DFT code, in a neutral periodic cell of the ideal crystal, of fixed size, at 0 K, with no zero-point energy or spin–orbit coupling. The learned potential PET-OMat-S 1.0 proposed starting structures, and gives none of the values. r²SCAN relaxed them with quicker settings: a 2×2×2 k-mesh, a smearing of 0.2 eV, coarser grids, larger cores for a host's late metals, and plane waves that fade out around 390 eV. r²SCAN's energies are single points at those structures, on a 5×5×5 mesh (interpolated from a coarser one) with that cutoff at 510 eV and a search for lower electronic and magnetic states, and are extrapolated from a smearing of 0.1 eV to none. PBEsol, RPBE and optB86b-vdW gave single points on the coarse mesh, with spin only where r²SCAN has moments and with those structures stretched to each one's own lattice, and take r²SCAN's correction for the mesh.", "definitions": "A solution energy is that of putting one guest atom in the crystal, and is positive where that costs energy. The guest comes from body-centred cubic Cr, begun antiferromagnetic, whose atoms' moments, in μB, are 2.5 in r²SCAN, 0.0 in PBEsol, 1.4 in RPBE and 0.8 in optB86b-vdW. A removed host atom goes to a reservoir at either of two limits. Each is where the host meets that pure element (body-centred cubic Nb; diamond) or, if that comes first, where the other element's vacancies cost nothing. Each method has its own limits, which are named as in r²SCAN. These are outer bounds, which ignore antisites, the host's other compounds and any that the guest would form. A relaxation volume is by how much the defect would swell a free crystal, from the cell's pressure. The strain energy is roughly what that swelling would take off the solution energy, and hasn't been taken off. A route's highest saddle includes the making of any vacancy, and so is its activation energy in equilibrium, along its easiest direction. Routes and sites that aren't listed aren't compared, and may be lower.", "known_errors": "These solution energies haven't been checked against measurements. Interstitials' barriers in compounds haven't been checked against measurements. In compounds, activation energies were on average 51% off the measured ones, and 9 of 10 were too high. That misses our mark for the values. In tests, a final mesh 1.6 times as dense moved 9 solution energies by 0.03 eV on average (0.9% of their size, and 0.06 eV at most). Cells of twice the size moved 15 solution energies by 0.05 eV on average (1.4% of their size, and 0.19 eV at most). VASP in our DFT code's place moved 9 solution energies by 0.01 eV on average (0.3% of their size, and 0.03 eV at most).", "doubts": ["Some of these results are doubtful; see the notes after them."], "host": {"name": "NbC", "structure": "rock salt", "space_group": "Fm-3m (225)", "r²SCAN lattice constants, Å": [4.482, 4.482, 4.482], "r²SCAN bulk modulus, GPa": 311, "supercell": "128 sites, at least 12.68 Å from their images", "formation energy, eV per atom": {"r²SCAN": -0.69, "PBEsol": -0.63, "RPBE": -0.61, "optB86b-vdW": -0.65}, "r²SCAN mean Bader charges, e": {"Nb": 1.85, "C": -1.85}, "r²SCAN chemical potentials, in eV from the pure elements'": {"Nb-rich (where C vacancies cost nothing)": {"Nb": -1.32, "C": -0.06}, "C-rich": {"Nb": -1.38, "C": 0.0}}}, "sites": {"on the Nb site": {"solution energy, eV": {"against pure Nb": {"r²SCAN": 1.68, "PBEsol": 2.02, "RPBE": 1.78, "optB86b-vdW": 1.93}, "Nb-rich (where C vacancies cost nothing)": {"r²SCAN": 0.36, "optB86b-vdW": 0.75}, "C-rich": {"r²SCAN": 0.29, "optB86b-vdW": 0.63}}, "agreement": "r²SCAN, PBEsol, RPBE and optB86b-vdW put its value against pure Nb from 1.68 to 2.02 eV, a spread of 20% of r²SCAN's value.", "in r²SCAN": {"guest's nearest atoms' distances, Å": {"C": [2.19, 2.2, 2.2, 2.21, 2.21, 2.21]}, "guest's Bader charge, e": 1.38, "guest's Bader volume, Å³": 8.6, "guest's moment, μB": 2.38, "relaxation volume, Å³": -3.1, "those distances in the perfect crystal, Å": {"C": [2.24, 2.24, 2.24, 2.24, 2.24, 2.24]}, "guest's distance from the site, Å": 0.02, "largest move of a host atom, Å": 0.04, "strain energy of the fixed cell, eV": 0.01, "atoms around the guest (x y z from it, Å)": "C 0.01 0.01 -2.19; C -2.20 0.01 0.01; C 0.01 -2.20 0.01; C 0.01 2.21 0.01; C 2.21 0.01 0.01; C 0.01 0.01 2.21; Nb 2.22 2.22 0.03; Nb 2.22 0.02 2.22; Nb 0.02 2.22 2.23; Nb 0.02 -2.23 -2.23; Nb -2.23 0.02 -2.23; Nb -2.23 -2.23 0.03; Nb -0.01 2.25 -2.21; Nb -2.21 2.25 0.00; Nb 2.25 -0.01 -2.21; Nb -2.21 -0.01 2.25; Nb 2.25 -2.21 0.00; Nb -0.01 -2.21 2.25"}}, "added, as an interstitial": {"solution energy, eV": {"r²SCAN": 5.97, "PBEsol": 5.89, "RPBE": 5.68, "optB86b-vdW": 5.78}, "agreement": "r²SCAN, PBEsol, RPBE and optB86b-vdW put it from 5.68 to 5.97 eV, a spread of 5% of r²SCAN's value.", "in r²SCAN": {"form": "The guest lies off the sites, 1.94 Å from the nearest.", "guest's nearest atoms' distances, Å": {"C": [1.92, 1.92, 1.92, 1.92], "Nb": [2.33, 2.33, 2.33, 2.33]}, "guest's Bader charge, e": 0.81, "guest's Bader volume, Å³": 7.5, "guest's moment, μB": 0.7, "relaxation volume, Å³": 17.9, "atoms around the guest (x y z from it, Å)": "C -1.11 1.11 1.11; C 1.11 -1.11 1.11; C 1.11 1.11 -1.11; C -1.11 -1.11 -1.11; Nb -1.34 -1.34 1.35; Nb -1.34 1.35 -1.34; Nb 1.35 -1.34 -1.34; Nb 1.35 1.35 1.35", "strain energy of the fixed cell, eV": 0.22}}}, "compared": {"Nb-rich (where C vacancies cost nothing)": {"lowest of these sites": {"r²SCAN": "Nb site", "optB86b-vdW": "Nb site"}, "each route's highest saddle over the guest on its lowest site, eV": {"as an interstitial": {"r²SCAN": 6.96, "optB86b-vdW": 6.28}, "by Nb vacancies": {"r²SCAN": 7.69, "optB86b-vdW": 7.92}}, "lowest of these routes": {"r²SCAN": "as an interstitial", "optB86b-vdW": "as an interstitial"}}, "C-rich": {"lowest of these sites": {"r²SCAN": "Nb site", "optB86b-vdW": "Nb site"}, "each route's highest saddle over the guest on its lowest site, eV": {"as an interstitial": {"r²SCAN": 7.02, "optB86b-vdW": 6.41}, "by Nb vacancies": {"r²SCAN": 7.62, "optB86b-vdW": 7.79}}, "lowest of these routes": {"r²SCAN": "as an interstitial", "optB86b-vdW": "as an interstitial"}}}, "notes_on_the_results": {"doubts": ["In PBEsol and RPBE, unlike r²SCAN, this ideal crystal would gain by forming vacancies or its elements at any chemical potentials, so they have no values at the limits. In PBEsol that may come only from a slight distortion of the perfect supercell.", "The route as an interstitial has doubts, which its own record lists.", "The route by Nb vacancies has doubts, which its own record lists."]}, "run_times": ["r²SCAN relaxation of the perfect supercell, in our DFT code (128 atoms): 99 s on 16 vCPUs (AMD EPYC).", "r²SCAN single points at the full cutoff, on the fine mesh with a search for lower electronic states, and on the coarse mesh, in our DFT code (128 atoms): 698 s on 16 vCPUs (AMD EPYC).", "single points in PBEsol, RPBE, optB86b-vdW, in our DFT code (128 atoms): 147 s on 8 vCPUs (AMD EPYC).", "relaxations of a reference crystal or molecule in each functional, in our DFT code, 8 runs (1 to 8 atoms): 5 to 32 s each on 8 vCPUs (AMD EPYC, Intel Xeon).", "a search for single sites' forms with the learned potential PET-OMat-S 1.0, which only proposes structures (128 atoms): 72 s on 4 vCPUs (Intel Xeon).", "r²SCAN relaxations of one site, in our DFT code (128 atoms): 772 s on 8 vCPUs (AMD EPYC 9755).", "r²SCAN single points at the full cutoff, on the fine mesh with a search for lower electronic states, and on the coarse mesh, in our DFT code, 3 runs (128 to 129 atoms): 30 to 38 s each on one H100.", "single points in PBEsol, RPBE, optB86b-vdW, in our DFT code, 2 runs (128 to 129 atoms): 25 to 41 s each on one H100.", "a search for forms and paths with the learned potential PET-OMat-S 1.0, which only proposes structures (129 atoms): 466 s on 8 vCPUs (AMD EPYC).", "a stretch of the search for the lowest path, which is many r²SCAN relaxations and elastic bands, in our DFT code (129 atoms): 176 s on one H100."]}